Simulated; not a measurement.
{"formula": "Sr2ZnAsP", "space_group": "P2_1/m", "property": "orbital make-up of the electronic states", "method": {"name": "r²SCAN+rVV10, with Löwdin's projections of the states", "program": "our DFT code", "known_error": "In our tests on 61 crystals, our DFT code and VASP agreed within 0.05 eV on a centre and 1 point on a share nine times in ten, but another choice of orbitals often changes a share by 10 to 60% of itself, and typically moves a centre by 0.1 eV, or by 0.3 for an early metal's d and 0.7 for a metal's p."}, "notes": ["Our DFT code projects the states on free atoms' orbitals, made orthogonal by Löwdin's method, and our own script averages over energy, so counts and shares are approximate.", "A shell's centre is the mean energy of the middle 80% of its filled states, over all its element's atoms, and its marks are the means around their 10% and 90% points. Its count includes its share of the bonds, so a formally empty shell has one too.", "In our tests against measurement (in arXiv:1505.05245 and arXiv:2007.11150), r²SCAN put the d states of Zn and Cd 1.6 to 3.2 eV too high.", "Energies are from the valence-band top, and states are counted down to −17 eV. A shell may have gaps between its marks, so its centre is a mean and needn't be a level. Weight in a distant band can pull a mark far out, and the centre too.", "The shares of the highest filled and the lowest empty state are means over any states that are degenerate with them. Those within 0.3 eV can differ, since a flatter band nearby can outweigh that state.", "The rest of the states lies in shells that aren't named, such as most elements' outer s, or in no orbital, as between the atoms. Most metals' empty p shells aren't projected on, so their neighbours' counts and shares take in part of that weight.", "The empty d shell of Sr is projected on for the shares, and not for the counts.", "The d shell of Sr is wide enough to take in part of the neighbours' states, so its weight in the filled states can be too high."], "caution": "The crystal's structure or ground state is in some doubt; see the notes after the results.", "values": {"filled_shells": {"Zn 3d": {"electrons_per_atom": 10.0, "centre_eV": -7.38, "lower_mark_eV": -7.5, "upper_mark_eV": -7.2}, "As 4s": {"electrons_per_atom": 1.8, "centre_eV": -10.53, "lower_mark_eV": -10.9, "upper_mark_eV": -7.6}, "As 4p": {"electrons_per_atom": 4.8, "centre_eV": -2.14, "lower_mark_eV": -4.3, "upper_mark_eV": -1.1}, "P 3p": {"electrons_per_atom": 4.9, "centre_eV": -1.77, "lower_mark_eV": -3.6, "upper_mark_eV": -0.8}}, "shares_within_0.3_eV_of_the_valence_band_top_percent": {"P 3p": 51, "As 4p": 34, "Sr 4d": 10, "Zn 3d": 2, "As 4s": 1, "the rest": 3}, "shares_within_0.3_eV_of_the_conduction_band_bottom_percent": {"Sr 4d": 71, "P 3p": 4, "As 4p": 3, "the rest": 22}, "shares_of_the_highest_filled_state_percent": {"P 3p": 51, "As 4p": 39, "Sr 4d": 5, "Zn 3d": 3, "the rest": 2}, "shares_of_the_lowest_empty_state_percent": {"Sr 4d": 73, "P 3p": 2, "As 4p": 1, "the rest": 24}}, "structure": {"cell": {"a": 7.399, "b": 4.218, "c": 9.173, "beta": 106.89}, "sites": [["Sr", "2e", 0.1834, 0.25, 0.4021], ["Sr", "2e", 0.2244, 0.25, 0.9583], ["Zn", "2e", 0.4978, 0.25, 0.7331], ["As", "2e", 0.6963, 0.25, 0.3055], ["P", "2e", 0.8152, 0.25, 0.8225]], "relaxed_in": "r²SCAN+rVV10", "starting_structure": "a calculated one from the Alexandria database"}, "ground_state": {"method": "r²SCAN+rVV10", "program": "our DFT code", "energy_above_hull_meV_per_atom": 64, "magnetic_order": "none"}, "notes_on_the_results": {"notes": ["The remaining notes are on the crystal's structure and ground state.", "Another structure of this formula, one from OQMD in space group Cmc2_1, lies 64 meV per atom below the crystal.", "At its size, the gap in r²SCAN+rVV10 is typically 20 to 40% too narrow, by our tests, and can be under half the real one."]}, "run_times": {"this_property": ["Our DFT code, r²SCAN+rVV10 single point with density of states, 2 runs (10 atoms, 112 k-points, 728-point k-mesh for the density of states): 57 to 59 s each on 16 vCPUs (Intel Xeon).", "Of these, the runs added for the analysis of the shells (methods run: r²SCAN+rVV10) used 15 vCPU-minutes.", "Of these, the runs added for the analysis of the band edges (methods run: r²SCAN+rVV10) used 16 vCPU-minutes.", "A calculation may also rest on runs that weren't added for it."]}}